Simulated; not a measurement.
{"material": "amorphous Si₃₉Al₃₃Sr₂₈ oxide", "family": "silicate glasses and oxynitrides", "design": {"base": "Si", "second": "Sr", "second_percent": 28, "third": "Al", "third_percent": 33, "fourth": null, "fourth_percent": 0, "nitrogen": 0}, "nominal_atomic_percent": {"Al": 12.92, "O": 60.86, "Si": 15.26, "Sr": 10.96}, "method": "One cell of this glass, which learned potentials quenched from the melt and DFT then relaxed. One cell's values scatter about the glass's. Springs kept the hot anions from pairing. So fast a quench leaves more disorder than a real glass has, and the composition may really crystallise or unmix. VASP then calculated the cells in r²SCAN+rVV10 at one k-point, without spin. A cell counts as relaxed if no force is over 0.15 eV/Å. A learned potential proposes how the ions follow a strain or a field, and directions in which it slides are pinned. That can leave one cell's modulus a fifth too high. The moduli are Voigt's averages, an upper bound. Neighbours are counted within 1.32 times the cation's usual distance to its three nearest anions, and their means are over the cations. The mean bond length averages each kind of bond's median. The formation energy is from the elements' crystals and molecules, whose runs had their own cutoff and k-meshes, with no correction. The electrons' responses are plain r²SCAN's. The spectrum is of independent electrons on a finer mesh, with the empty bands raised by HSE06's shift. Tauc's line is fitted where α is 30,000 to 200,000 per cm, and no gap is given where it ends well below the cells' lowest transitions. The index is at 633 nm, from ε∞ in a finite field, with that spectrum's dispersion.", "check_against_measurements": {"summary": "Against measurements on dense films and bulk glasses of oxides and oxynitrides, this method's mean error, and its root-mean-square error in a change, were: density 1% low and 5% (45 cases); Young's modulus 18% low and 21% (29 cases); index 1% high and 3% (34 cases); dielectric constant κ 3% low and 37% (76 cases); Tauc gap 13% low and 23% (31 cases, and 1 with no value). Over amorphous materials of all sorts, they were 1% high and 2% for 50 bond lengths, and 1% high and 13% for 53 coordination numbers. No formation energy or thermal conductivity was compared.", "properties": {"density": {"bar": "met", "least_change_taken_as_resolved": "12%"}, "Young's modulus": {"bar": "missed, with an error in a change of 21% (23% among films), against a bar of 11% and 64% for predicting no change", "least_change_taken_as_resolved": "26%"}, "refractive index": {"bar": "missed, with an error in a change of 4.1% among films, against a bar of 3.5% and 19% for predicting no change", "least_change_taken_as_resolved": "7%"}, "dielectric constant κ": {"bar": "missed, with an error in a change of 37% (45% among films), against a bar of 15% and 90% for predicting no change", "least_change_taken_as_resolved": "45%"}, "Tauc gap": {"bar": "missed, with an error in a change of 23%, against a bar of 9% and 39% for predicting no change", "least_change_taken_as_resolved": "26%"}, "mean bond length": {"bar": "missed, with an error in a change of 2.7% among films, against a bar of 2% and 22% for predicting no change", "least_change_taken_as_resolved": "4%"}, "mean coordination number": {"bar": "missed, with an error in a change of 13% (15% among films), against a bar of 10% and 69% for predicting no change", "least_change_taken_as_resolved": "17%"}}}, "atoms_in_the_cell": {"Al": 14, "O": 62, "Si": 15, "Sr": 11}, "density_g_per_cm3": 3.145, "youngs_modulus_gpa": 85.238, "mean_coordination": 4.95, "mean_bond_length_angstrom": 2.045, "formation_energy_ev_per_atom": -3.185, "static_dielectric_constant": 7.779, "refractive_index": 1.595, "tauc_gap_ev": 5.905, "bulk_modulus_gpa": 62.603, "shear_modulus_gpa": 33.477, "electronic_dielectric_constant": 2.506, "hse06_gap_between_levels_at_gamma_ev": 4.947, "failures": [], "structure_from_the_learned_potential": {"cubic_cell_side_angstrom": 11.356, "positions_angstrom": {"Al": [[2.703, 10.98, 7.893], [0.794, 0.882, 5.435], [2.277, 7.364, 0.858], [9.874, 2.076, 6.945], [3.658, 2.359, 4.794], [7.977, 9.501, 0.02], [5.454, 2.786, 10.699], [7.678, 9.375, 5.431], [1.89, 9.987, 4.832], [1.265, 6.815, 7.407], [6.302, 1.707, 4.066], [10.93, 8.357, 11.304], [0.87, 1.734, 8.471], [9.452, 2.297, 2.007]], "O": [[0.426, 2.272, 6.854], [3.631, 10.124, 4.542], [7.302, 5.948, 0.277], [0.817, 2.642, 9.987], [6.661, 3.957, 9.947], [5.263, 4.229, 0.562], [3.668, 2.959, 10.298], [7.288, 3.282, 4.216], [10.965, 0.437, 10.943], [6.486, 0.548, 2.725], [1.604, 1.631, 1.052], [4.789, 2.708, 3.497], [7.27, 11.045, 0.275], [7.987, 9.432, 7.152], [9.555, 0.93, 3.095], [10.214, 0.796, 5.675], [5.4, 1.753, 9.031], [10.403, 6.777, 10.749], [0.412, 9.397, 10.109], [8.293, 2.394, 7.695], [1.337, 8.393, 4.412], [2.339, 7.638, 10.361], [9.658, 10.184, 8.983], [0.643, 7.998, 1.279], [9.318, 4.972, 9.065], [3.662, 8.325, 1.263], [7.646, 0.968, 5.131], [8.491, 5.501, 4.661], [6.908, 8.473, 0.989], [5.962, 6.701, 2.548], [4.906, 1.078, 5.328], [10.371, 1.213, 8.623], [10.203, 7.606, 4.124], [0.314, 6.544, 6.005], [1.004, 11.302, 8.688], [4.349, 10.703, 7.166], [0.736, 5.827, 3.591], [2.728, 5.84, 7.212], [0.37, 5.996, 8.662], [7.577, 7.848, 4.635], [5.465, 1.533, 0.52], [3.499, 4.046, 5.421], [7.542, 8.978, 9.719], [9.458, 7.544, 8.404], [1.805, 10.975, 6.327], [5.119, 6.203, 10.059], [9.606, 3.751, 3.003], [4.042, 3.768, 7.936], [1.981, 2.015, 4.69], [7.987, 2.084, 1.067], [2.125, 5.584, 0.839], [9.682, 3.447, 5.659], [0.753, 11.057, 4.081], [8.599, 6.818, 2.34], [5.393, 5.497, 6.452], [9.597, 9.284, 0.535], [8.923, 10.164, 4.468], [1.578, 8.43, 7.899], [10.593, 2.759, 0.731], [2.777, 1.479, 8.167], [3.061, 9.934, 9.336], [6.074, 10.053, 5.271]], "Si": [[8.672, 8.964, 8.544], [3.943, 2.397, 8.798], [4.673, 10.777, 5.598], [0.391, 7.098, 4.488], [10.919, 11.099, 9.438], [8.788, 3.896, 4.398], [6.806, 0.936, 1.182], [0.443, 1.83, 0.031], [7.155, 6.955, 1.538], [6.049, 5.205, 10.888], [8.718, 6.961, 3.97], [3.957, 4.886, 6.754], [9.055, 0.418, 4.555], [10.209, 6.278, 9.209], [1.837, 8.871, 9.435]], "Sr": [[10.747, 9.813, 2.681], [5.187, 9.074, 2.832], [0.871, 4.158, 5.357], [5.59, 5.005, 4.05], [2.654, 5.218, 9.884], [4.873, 8.567, 10.498], [7.432, 4.663, 7.605], [3.293, 3.147, 1.491], [6.864, 0.489, 7.562], [11.098, 5.418, 1.462], [8.987, 2.794, 10.068]]}}, "structure_relaxed_by_dft": {"cubic_cell_side_angstrom": 11.331, "positions_angstrom": {"Al": [[2.686, 10.942, 7.887], [0.789, 0.891, 5.42], [2.272, 7.315, 0.882], [9.852, 2.073, 6.954], [3.643, 2.367, 4.779], [7.959, 9.501, 0.006], [5.445, 2.771, 10.669], [7.667, 9.357, 5.391], [1.887, 9.978, 4.814], [1.265, 6.814, 7.388], [6.292, 1.716, 4.075], [10.902, 8.302, 11.29], [0.874, 1.723, 8.463], [9.433, 2.321, 2.02]], "O": [[0.425, 2.278, 6.854], [3.628, 10.114, 4.529], [7.284, 5.968, 0.2], [0.824, 2.637, 9.977], [6.639, 3.941, 9.893], [5.27, 4.209, 0.558], [3.662, 2.947, 10.269], [7.259, 3.3, 4.256], [10.921, 0.437, 10.937], [6.49, 0.555, 2.732], [1.611, 1.583, 1.052], [4.786, 2.699, 3.488], [7.333, 11.078, 0.262], [7.981, 9.359, 7.107], [9.538, 0.943, 3.084], [10.204, 0.82, 5.66], [5.39, 1.724, 9.01], [10.386, 6.722, 10.734], [0.386, 9.372, 10.1], [8.262, 2.349, 7.7], [1.354, 8.381, 4.396], [2.316, 7.615, 10.363], [9.621, 10.165, 8.943], [0.64, 7.954, 1.29], [9.313, 4.919, 9.028], [3.664, 8.255, 1.292], [7.634, 0.976, 5.133], [8.482, 5.528, 4.657], [6.89, 8.481, 0.977], [5.951, 6.668, 2.488], [4.887, 1.093, 5.335], [10.354, 1.212, 8.614], [10.182, 7.612, 4.081], [0.298, 6.56, 5.995], [0.996, 11.262, 8.677], [4.331, 10.667, 7.163], [0.741, 5.813, 3.59], [2.727, 5.84, 7.199], [0.382, 5.977, 8.639], [7.534, 7.872, 4.524], [5.456, 1.517, 0.518], [3.482, 4.052, 5.399], [7.515, 8.96, 9.687], [9.443, 7.507, 8.396], [1.796, 10.959, 6.314], [5.053, 6.16, 10.015], [9.594, 3.752, 3.038], [4.029, 3.748, 7.904], [1.964, 2.032, 4.676], [7.957, 2.144, 1.096], [2.127, 5.537, 0.856], [9.633, 3.477, 5.709], [0.756, 11.049, 4.062], [8.591, 6.777, 2.287], [5.393, 5.492, 6.426], [9.571, 9.237, 0.52], [8.928, 10.149, 4.458], [1.581, 8.426, 7.895], [10.581, 2.767, 0.749], [2.761, 1.466, 8.153], [3.047, 9.925, 9.353], [6.071, 10.055, 5.267]], "Si": [[8.651, 8.925, 8.514], [3.936, 2.379, 8.771], [4.663, 10.766, 5.596], [0.388, 7.098, 4.47], [10.885, 11.06, 9.432], [8.762, 3.917, 4.424], [6.808, 0.96, 1.191], [0.441, 1.824, 0.044], [7.146, 6.946, 1.487], [6.023, 5.188, 10.834], [8.698, 6.964, 3.915], [3.955, 4.884, 6.734], [9.043, 0.429, 4.547], [10.192, 6.234, 9.189], [1.825, 8.856, 9.439]], "Sr": [[10.736, 9.838, 2.63], [5.191, 9.034, 2.846], [0.855, 4.165, 5.37], [5.537, 5.01, 4.004], [2.614, 5.181, 9.861], [4.834, 8.506, 10.489], [7.441, 4.623, 7.54], [3.3, 3.106, 1.488], [6.858, 0.445, 7.576], [11.071, 5.381, 1.475], [8.949, 2.772, 10.058]]}}, "run_times": ["melt and quench on the learned potential PET-MAD-S 1.6 (with VASP's single points, to correct its pressure), 6 runs (95 to 102 atoms): 6,938 to 9,009 s each on 4 vCPUs (AMD EPYC).", "r²SCAN+rVV10 relaxation in VASP, 6 runs (95 to 102 atoms): 384 to 1,724 s each on 16 vCPUs (AMD EPYC, Intel Xeon).", "r²SCAN response to a field in VASP, 4 runs (95 to 102 atoms): 631 to 1,590 s each on 16 vCPUs (AMD EPYC, Intel Xeon).", "r²SCAN response to a field in VASP (again, by damped steps, as the Born charges had missed their sum rule) (97 atoms): 2,276 s on 16 vCPUs (AMD EPYC).", "r²SCAN+rVV10 force constants in VASP, 4 runs (95 to 102 atoms): 432 to 1,321 s each on 16 vCPUs (AMD EPYC, Intel Xeon).", "r²SCAN+rVV10 elastic constants in VASP, 6 runs (95 to 102 atoms): 811 to 1,692 s each on 16 vCPUs (AMD EPYC, Intel Xeon).", "HSE06 levels in VASP, 4 runs (95 to 102 atoms): 165 to 212 s each on 16 vCPUs (AMD EPYC, Intel Xeon).", "r²SCAN optical spectrum in VASP, 4 runs (95 to 102 atoms): 451 to 881 s each on 16 vCPUs (AMD EPYC, Intel Xeon)."]}